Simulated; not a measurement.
{"formula": "Ca3CoRhO6", "space_group": "C2/c", "property": "altermagnetism and spin splitting", "method": {"name": "r²SCAN+U (U = 2.3 eV on Co)", "program": "dft", "known_error": "Its classing of a given order agreed with a second analysis for all 137 antiferromagnets in our tests, so it is as sure as the calculated order and structure."}, "notes": ["In the calculated order, spins are parallel out to 2.68 Å, and opposed in all of the Co–Rh pairs at 5.28 Å and in none of the Rh–Rh pairs at 5.36 Å. The real crystal's pattern can be another.", "The remaining notes are on the crystal's structure and ground state.", "r²SCAN+U can choose the wrong magnetic order, or give one to a crystal that really has none."], "caution": "The crystal's structure or ground state is in some doubt; see the notes after the results.", "values": {"is_altermagnet": false, "largest_spin_moment_within_a_sphere_μB": 2.66, "best_other_order_less_best_altermagnet_meV_per_magnetic_atom": -43}, "measured": ["Measured on Ca3CoRhO6 (R-3c): ordered moment 3.7 μB (for Co, along c, ordered trigonal prismatic Co site, neutron diffraction)."], "structure": {"cell": {"a": 8.868, "b": 9.148, "c": 6.443, "beta": 92.6}, "sites": [["Ca", "4e", 0, 0.1182, 0.25], ["Ca", "8f", 0.1812, 0.4345, 0.3879], ["Co", "4e", 0, 0.7602, 0.25], ["Rh", "4c", 0.25, 0.25, 0], ["O", "8f", 0.0602, 0.3538, 0.0512], ["O", "8f", 0.1229, 0.0784, 0.9117], ["O", "8f", 0.222, 0.3139, 0.7037]], "relaxed_in": "r²SCAN+U (U = 2.3 eV on Co)", "starting_structure": "a calculated one from the Materials Project"}, "ground_state": {"method": "r²SCAN+U", "program": "dft", "energy_above_hull_meV_per_atom": 20, "magnetic_order": "antiferromagnetic"}, "notes_on_the_results": {"notes": ["It isn't an altermagnet, since a translation takes one spin's atoms to the other's, which makes the two spins' bands the same at every k-point. Of the orders that were searched, the best altermagnet lies 43 meV per Co or Rh atom higher. That compares the best order of each sort on the structure and k-points of the search's rougher runs, and so leaves out what each gains by relaxing.", "The remaining notes are on the crystal's structure and ground state.", "The crystal has moments on Rh, which has no U, and in our tests on such compounds so narrow a gap in r²SCAN+U was typically a seventh of HSE06's.", "The ground state leaves out spin–orbit coupling, which is strong on Rh, and can change or remove the moments, and with them the order and any gap."]}}